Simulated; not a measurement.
{"formula": "MgSiO3", "space_group": "C2/c", "property": "point defect", "of": {"defect": "Li on Mg's site", "site": ["Mg", "4e", 0, 0.7378, 0.25]}, "method": {"name": "DD-RSH-CAM supercell at one k-point, with the atoms held where r²SCAN left them after a search in PBEsol, and corrected for its size", "program": "VASP 6.6.1, with our DFT code for the band gap and the permittivities, and pydefect 0.10.1 for the correction", "known_error": "Four deep acceptors' levels were 0.4 to 1.2 eV deeper than measured."}, "notes": ["Only the nearest neighbours are listed, so longer bonds may be left out.", "In our tests on nine oxides of Zn, Cd or main-group metals, DD-RSH-CAM's gap was always wider than the measured one, by 0.7 eV on average. So this gap may be too wide, and levels may lie nearer one edge or both than is given.", "The remaining notes are on the crystal's structure and ground state.", "The gap in r²SCAN is typically 20 to 30% too narrow, by our tests."], "caution": "Some of these results are doubtful; see the notes after them.", "structure": {"cell": {"a": 10.064, "b": 8.719, "c": 5.309, "beta": 112.5}, "sites": [["Mg", "4e", 0, 0.0976, 0.25], ["Mg", "4e", 0, 0.7378, 0.25], ["Si", "8f", 0.2081, 0.4097, 0.2039], ["O", "8f", 0.1183, 0.0931, 0.6647], ["O", "8f", 0.1222, 0.2521, 0.1579], ["O", "8f", 0.1513, 0.4709, 0.8827]], "relaxed_in": "r²SCAN", "starting_structure": "a calculated one from the Materials Project"}, "values": {"host_band_gap_eV": 9.08, "stable_charges": [0, -1], "further_charges_may_be_stable": true, "transition_levels": [{"charges": "0/-1", "above_valence_band_eV": 2.98, "below_conduction_band_eV": 6.1}]}, "ground_state": {"method": "r²SCAN", "program": "our DFT code", "energy_above_hull_meV_per_atom": 7, "magnetic_order": "none"}, "notes_on_the_results": {"notes": ["Charges from +1 to −1 were calculated, in a supercell of 80 atoms whose images lie 10.1 Å apart. There, at one mean-value k-point, away from Γ, VASP relaxed ten defect structures with PBEsol, and then, with r²SCAN, the best at each charge that the defect held. A relaxation stops, often at its first step in the second functional, once it is predicted to gain under 4 meV more in the first or 8 meV in the second, and that gain is counted. One that runs out of steps may have up to 50 meV left. The size correction (after Kumagai and Oba) uses a static permittivity of 6.0 to 7.0 by axis. Of two sites it is on the one that is lowest at a charge of −1, by 0.57 eV in PBEsol. Its other charges were started only there, and on another site its levels may differ.", "VASP then ran DD-RSH-CAM on three of the defect's structures and on the perfect cell, with the atoms held. Those are the states that were stable in r²SCAN or might become so, and the hybrid hasn't tested any other charge. The valence-band top is the perfect cell's highest level, moved by r²SCAN's step from its k-point to the true top, and the gap of 9.1 eV is DD-RSH-CAM's by our DFT code. DD-RSH-CAM's share of exact exchange falls from 100% at short range to 37% at long range, which is the inverse of the crystal's electronic permittivity, and is half way between at 0.3 Å.", "As the Fermi level rises through the gap, the defect's charge goes from 0 to −1. (0/−1) lies 2.98 eV above the valence-band top and 6.10 eV below the conduction-band bottom. No positive state was found to be stable in the gap (but no starting structure put a second hole into the first one's distortion).", "Counting from the valence-band top, the study from r²SCAN's energies, in HSE06's gap of 6.6 eV, has (0/−1) at 1.98 eV. That puts (0/−1) 4.60 eV below HSE06's conduction-band bottom. That study's energy at a charge of 0 isn't plain r²SCAN's, whose self-interaction tends to spread a carrier. The trapped hole's energy is taken from its orbital, as calculated in the same structure without that carrier.", "At a charge of −1, it has 6 O at 2.00 to 2.49 Å, where Mg had 6 O at 2.04 to 2.30 Å. At a charge of 0, with one unpaired electron and 87% of the atoms' spin on one O, it has 4 O at 1.95 to 2.34 Å, where Mg had 6 O at 2.04 to 2.30 Å (of which 2 O are now 2.40 to 2.61 Å away), and lies 0.3 Å off the site.", "At a charge of 0, DD-RSH-CAM leaves a force of 1.2 eV/Å, net of any in the perfect cell, on an atom, so that state might gain up to some tenths of an eV by relaxing. With self-interaction taken out, the study in r²SCAN traps a hole 1.98 eV from the valence-band top, at a charge of 0. Methods can differ by half an eV or more on such a carrier, even on one structure.", "The remaining notes are on the crystal's structure and ground state.", "The crystal lies 7 meV per atom above another structure of this formula, a measured one (COD 1548551) in space group P2_1/c."]}, "run_times": {"this_property": ["Our DFT code, r²SCAN DFPT permittivity and Born charges with their ground state (20 atoms, 45 k-points, further k-points of its own for the field's response): 19 s on 4 vCPUs (AMD EPYC 9R45).", "Our DFT code, RPA@r²SCAN dielectric matrix at one q-point with its ground state (20 atoms, 3 k-points, 898 empty bands, 150 eV screening cutoff): 15 s on 16 vCPUs (AMD EPYC).", "Our DFT code, DD-RSH-CAM single point (20 atoms, 30 k-points): 56 s on 16 vCPUs (AMD EPYC).", "Our DFT code, DD-RSH-CAM's screened stand-in single point with band energies (20 atoms, 30 k-points, bands at 1 k-point): 64 s on 16 vCPUs (AMD EPYC).", "Our DFT code, r²SCAN single point (20 atoms, 45 k-points): 10 s on 4 vCPUs (AMD EPYC 7R43).", "Our DFT code, HSE06 single point with band energies (20 atoms, 30 k-points, bands at 1 k-point): 41 s on 16 vCPUs (AMD EPYC).", "Our DFT code, r²SCAN single point with band energies (20 atoms, 100 k-points, bands at 4 k-points): 12 s on 4 vCPUs (AMD EPYC).", "Our DFT code, r²SCAN DFPT Γ-point phonons, permittivity and Born charges with their ground state (20 atoms, 45 k-points, further k-points of its own for the field's response): 2.0 min on 4 vCPUs (Intel Xeon Platinum 8488C).", "pydefect, finite-size charge corrections, 18 runs: 2 to 3 s each on 4 vCPUs (AMD EPYC), summing to 48 s.", "Its runs, timed or not, include those on the perfect crystal, and the semilocal search for the defect's structures."]}}